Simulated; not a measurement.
{"formula": "NaGeO(AsO4)", "space_group": "C2/c", "property": "lattice thermal conductivity", "of": {"temperature_K": 300}, "method": {"name": "the phonons' Boltzmann equation with three-phonon, four-phonon and isotope scattering, and wave-like tunnelling between branches, on forces from r²SCAN", "program": "The DFT code, phono3py 4.13 and FourPhonon 1.3, with our own scripts for the force constants", "known_error": "In our test of r²SCAN near 300 K on 44 crystals that are bonded in three dimensions, it lay typically 13% above single crystals' measured values and 50% above polycrystals', and one in ten was off by a factor of 2."}, "notes": ["The crystal is taken as perfectly ordered, and any mixing of its elements on one kind of site, as in a solid solution, would usually lower the conductivity, and greatly if their masses differ widely.", "The conductivity is a mean over directions, for the perfect lattice as it is at 0 K, whether or not that survives to this temperature.", "The force constants were fitted to the forces in 86 randomly displaced supercells, with Born charges found by perturbation theory with r²SCAN.", "The strongest bonds set the cubic forces' share, which says little of a loosely held atom.", "The carriers' medians are weighted by the heat that each mode carries, and that of the free path needn't be the product of the other two. These medians follow whichever modes still carry the heat, so more scattering can raise them.", "Branches are counted from the lowest at each wavevector.", "The phonons' mesh has 490 wavevectors, and a listed mode's share of the heat is that of all its equivalent wavevectors together. The modes nearest Γ also stand for the longer waves that the mesh misses, so their shares, and those of the lowest frequencies, depend on the mesh.", "Tunnelling between branches is in the conductivity, and is left out of the shares of the heat and of the medians.", "An element's sites are numbered in the order in which the structure lists them.", "Wavevectors q are in the reciprocal axes of the conventional cell.", "The remaining notes are on the crystal's structure and ground state.", "The gap in r²SCAN is typically 20 to 30% too narrow, by our tests."], "structure": {"cell": {"a": 6.572, "b": 8.673, "c": 6.771, "beta": 113.42}, "sites": [["Na", "4e", 0, 0.3285, 0.25], ["Ge", "4a", 0, 0, 0], ["As", "4e", 0, 0.6847, 0.25], ["O", "4e", 0, 0.0683, 0.25], ["O", "8f", 0.1076, 0.2045, 0.6095], ["O", "8f", 0.191, 0.4335, 0.9259]], "relaxed_in": "r²SCAN", "starting_structure": "a calculated one from the Alexandria database"}, "values": {"conductivity_W_per_m_K": 5.8, "conductivity_by_axis_W_per_m_K": {"a": 5.2, "b": 4.8, "c": 6.9}, "principal_conductivities_W_per_m_K": [4.8, 5.2, 7.3], "isotopically_pure_conductivity_W_per_m_K": 5.8, "conductivity_in_100_nm_grains_W_per_m_K": 4.3, "conductivity_by_axis_within_one_100_nm_grain_W_per_m_K": {"a": 4.1, "b": 3.7, "c": 4.8}, "frequency_below_which_heat_is_carried_in_100_nm_grains_cm-1": {"50%": 92, "90%": 285}, "percent_of_heat_by_the_lowest_three_branches_in_100_nm_grains": 66, "lattice_thermal_diffusivity_mm2_per_s": 2.1, "isochoric_heat_capacity_MJ_per_m3_K": 2.72, "heat_carriers": {"median_free_path_nm": 25, "median_speed_km_per_s": 3.5, "median_lifetime_ps": 5.8, "percent_of_heat_capacity_that_carries_half_the_heat": 0.91}, "frequency_below_which_heat_is_carried_cm-1": {"50%": 74, "90%": 234}, "percent_of_heat_by_frequency_cm-1": {"0 to 50": 18, "50 to 100": 48, "100 to 150": 15, "150 to 200": 6, "200 to 250": 3, "250 to 300": 3, "300 to 350": 2, "over 350": 4}, "percent_of_heat_by_branch": {"1": 24, "2": 26, "3": 24, "4": 3, "5": 2, "6": 2, "7 to 48": 18}, "modes_that_carry_the_most_heat": [{"branch": 3, "at": "q = (0, 0, 1/7)", "equivalent_wavevectors": 2, "frequency_cm-1": 58, "speed_km_per_s": 7.2, "lifetime_ps": 31, "percent_of_heat": 5.2}, {"branch": 3, "at": "q = (1/7, 0, −1/7)", "equivalent_wavevectors": 2, "frequency_cm-1": 55, "speed_km_per_s": 6.9, "lifetime_ps": 23, "percent_of_heat": 3.6}, {"branch": 3, "at": "q = (0, 1/5, 0)", "equivalent_wavevectors": 2, "frequency_cm-1": 56, "speed_km_per_s": 7.2, "lifetime_ps": 14, "percent_of_heat": 2.5}, {"branch": 2, "at": "q = (0, 1/5, 1/7)", "equivalent_wavevectors": 4, "frequency_cm-1": 49, "speed_km_per_s": 4.5, "lifetime_ps": 17, "percent_of_heat": 1.9}, {"branch": 2, "at": "q = (0, 0, 1/7)", "equivalent_wavevectors": 2, "frequency_cm-1": 33, "speed_km_per_s": 4.5, "lifetime_ps": 29, "percent_of_heat": 1.9}, {"branch": 3, "at": "q = (0, 1/5, 1/7)", "equivalent_wavevectors": 4, "frequency_cm-1": 70, "speed_km_per_s": 6.0, "lifetime_ps": 9.3, "percent_of_heat": 1.8}, {"branch": 3, "at": "q = (1/7, 1/5, 0)", "equivalent_wavevectors": 4, "frequency_cm-1": 74, "speed_km_per_s": 6.4, "lifetime_ps": 7.1, "percent_of_heat": 1.6}, {"branch": 2, "at": "q = (1/7, 1/5, −1/7)", "equivalent_wavevectors": 4, "frequency_cm-1": 51, "speed_km_per_s": 4.2, "lifetime_ps": 15, "percent_of_heat": 1.5}], "heat_capacity_weighted_anharmonic_linewidth_percent_of_frequency": 2.1, "cubic_forces_at_classical_thermal_displacements_percent_of_harmonic": 15, "four_phonon_percent_of_heat_carrying_phonons_scattering": 7, "tunnelling_percent_of_conductivity": 9}, "ground_state": {"method": "r²SCAN", "program": "dft", "energy_above_hull_meV_per_atom": 0, "magnetic_order": "none"}, "notes_on_the_results": {"notes": ["The direction of the lowest principal value lies along b.", "The conductivity would be 7% higher without four-phonon scattering, and 1% higher in the relaxation-time approximation.", "Our own correction for the longest sound waves, which phono3py's mesh samples poorly, gives 13% of the conductivity.", "The grains' walls are taken to scatter every phonon. The conductivity in grains includes 0.50 W/(m K) of tunnelling, which was calculated again with the walls' scattering added to the modes' widths. The values by axis within one grain include tunnelling.", "Tunnelling isn't calculated again for the mean values without four-phonon scattering and with one isotope of each element, but is held at 0.50 W/(m K).", "By the fitted force constants, the lowest optical mode at Γ is 95 cm⁻¹, with 69% of its kinetic energy on O (45% on O3 and 18% on O2), 16% on As and 15% on Na; and the lowest mode of the waves that double the cell, at q = (1/2, 1/2, 0), is 74 cm⁻¹, moving the atoms mostly along c, with 32% of its kinetic energy on Ge, 30% on O (14% on O2), 20% on As and 19% on Na. A mode can be low because its atoms are heavy, so these shares needn't show which atom is held most loosely.", "A separate calculation of its harmonic spectrum, by frozen waves, found no imaginary mode at its own wavevectors."]}, "run_times": {"this_property": ["Drawing of randomly displaced supercells: 2 s on 4 vCPUs (AMD EPYC).", "r²SCAN single point, 70 runs: from 5 s (64 atoms, 6 k-points) to 28 s (80 atoms, 2×2×2 k-mesh) on 16 vCPUs, summing to 14 min.", "r²SCAN single point, 20 runs: from 11 s (48 atoms, 2×2×2 k-mesh) to 32 s (80 atoms, 3 k-points) on 4 vCPUs (Intel Xeon), summing to 7.7 min.", "r²SCAN DFPT permittivity and Born charges with their ground state (16 atoms, 63 k-points, further k-points of its own for the field's response): 29 s on 16 vCPUs (Intel Xeon).", "phono3py and FourPhonon, phonon Boltzmann transport with three-phonon scattering and randomly sampled four-phonon processes, after a fit of force constants to given forces (16 atoms, 490 three-phonon q-points): 10 min on 16 vCPUs (AMD EPYC).", "Together these used 7.3 vCPU-hours."]}}